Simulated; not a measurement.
{"formula": "RbTe3", "space_group": "C2/m", "property": "refractive index and optical absorption", "method": {"name": "r²SCAN+rVV10 by independent particles, moved to HSE06's gap, without excitons, local fields, phonons or spin–orbit coupling", "program": "dft", "known_error": "In our tests on 54 crystals with direct gaps over 1.2 eV, it missed the refractive index measured below the gap by 3% on average, while Abbe numbers were about a quarter too high, and absorption near the edge was often only half the measured."}, "notes": ["If p, d or f levels of Te form a band edge, spin–orbit coupling mixes them, which can brighten a weak or forbidden transition, though not one that parity forbids.", "Coordinates of k are in the reciprocal axes of the conventional cell."], "caution": "Some of these results are doubtful; see the notes after them.", "structure": {"cell": {"a": 11.871, "b": 10.072, "c": 6.029, "beta": 118.98}, "sites": [["Rb", "4i", 0.1998, 0, 0.0168], ["Te", "4i", 0.4389, 0, 0.7159], ["Te", "8j", 0.0991, 0.2139, 0.4335]], "relaxed_in": "r²SCAN+rVV10", "starting_structure": "a calculated one from the Alexandria database"}, "values": {"refractive_index_at_long_wavelengths": 4.27, "electronic_permittivity": 18.5, "refractive_index_at_589_nm": 2.95, "refractive_index_at_589_nm_by_polarisation": {"along a": 1.67, "perpendicular to the ab plane": 1.93, "along b": 5.26}, "birefringence_at_long_wavelengths": 0.972, "birefringence_at_589_nm": 3.586, "abbe_number": null, "onset_of_direct_absorption_at_1_per_μm_eV": 0.59, "onset_above_band_gap_eV": 0.27, "onset_of_direct_absorption_at_10_per_μm_eV": 0.82, "direct_absorption_at_589_nm_per_μm": 49, "efficiency_of_an_ideal_solar_cell_0.5_μm_thick_by_direct_absorption_percent": 5.4}, "ground_state": {"method": "r²SCAN+rVV10", "program": "dft", "energy_above_hull_meV_per_atom": 84, "magnetic_order": "none"}, "notes_on_the_results": {"notes": ["Every transition is moved up by 0.23 eV, which makes the least direct gap 0.57 eV, as in HSE06. The band gap in HSE06 is 0.32 eV, and without phonons nothing is absorbed between the two.", "The transition across r²SCAN+rVV10's least direct gap, at a point near k = (0.04, 0.43, −0.42), is weak: its Kane energy 2|p|²/m is 0.31 eV, as a mean over polarisations. The first transition at that point whose mean Kane energy is 1 eV or more lies 0.65 eV higher.", "The polarisations' onsets lie close together: their spread, from where one reaches 1 per μm to where all do, is 0.04 eV.", "Up to 8 eV, the mean ε₂, smoothed by 0.1 eV, has peaks of 21 at 1.4 eV, 13 at 2.1 eV, 9.3 at 3.8 eV and 5.5 at 6.5 eV.", "Light of 589 nm lies above the direct gap, so the index there is the real part of a complex one, which we haven't tested and which can change fast with the wavelength. The mean index doesn't rise from 656 nm to 486, where it is 2.89 and 2.29, so it has no Abbe number.", "The mean indices, the absorption, its onsets and the efficiency are from n and k averaged over the three principal polarisations, whose permittivities are the eigenvalues of the complex tensor. The electronic permittivity is the mean of those eigenvalues in the static limit, and so needn't be the mean index squared. At 589 nm the three polarisations have indices of 1.71, 1.87 and 5.26, and coefficients 4πk/λ of 58, 19 and 69 per μm. The principal polarisations aren't all linear here, so their indices differ from those of linear ones, which give the birefringence. Where the polarisations differ much, a real film or powder can be far from their mean, depending on its grains' size and orientation. Strong transitions at lower photon energies push at least one polarisation's ε₁ near or below zero there. Local fields and those transitions' lifetimes would move and weaken that resonance, so the values at this wavelength are only rough.", "Sunlight (AM1.5G) offers 68.7 mA/cm² above the band gap of 0.32 eV, of which a film 500 nm thick on a mirror, with no reflection at its front, absorbs 62.9 by direct transitions. With only the radiative loss of a perfect absorber with that gap, a film's efficiency would be 5.4%.", "Spin–orbit coupling, which is left out, narrows the least direct gap by 0.06 eV, and may move the onsets by as much. A solar cell's efficiency could be far from this one.", "The onsets share the error of HSE06's gap. In our tests on 27 semiconductors to which it gave under 1 eV, HSE06 missed the measured gap by 0.2 eV on average.", "The remaining notes are on the crystal's structure and ground state.", "In r²SCAN+rVV10, a gap as narrow as this crystal's is often half the real one, or less.", "Spin–orbit coupling takes the ground state's density of states at the Fermi level from 0.00 to 0.03 per eV per atom."]}, "run_times": {"this_property": ["HSE06 single point with band energies, 4 runs (8 atoms, 45 k-points): from 27 s (bands at 15 k-points) to 73 s (bands at 10 k-points) on 16 vCPUs (Intel Xeon), summing to 2.7 min.", "r²SCAN+rVV10 single point with independent-particle optics (8 atoms, 108 k-points, 54-point k-mesh for the optics, 111 bands, k·p interpolation between the k-points): 2.5 min on 4 vCPUs (Intel Xeon).", "r²SCAN+rVV10 single point with independent-particle optics (8 atoms, 108 k-points, 1 k-point for the optics, 12 empty bands): 82 s on 4 vCPUs (Intel Xeon).", "Together these used 59 vCPU-minutes."]}}